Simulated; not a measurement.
{"formula": "Rb2NaMoF6", "space_group": "Fm-3m", "property": "phonon spectrum", "method": {"name": "harmonic phonons by finite displacements in r²SCAN+U", "program": "The DFT code for the forces and phonopy 4.13 for the interpolation, with our own scripts for the force constants and sums", "known_error": "In our tests of r²SCAN on magnetic insulators, mostly with a U, the highest optical frequency at Γ, without any longitudinal shift, was typically 1% from the measured one and at worst 35% (17 crystals), and the entropy, which lacks the spins' part, up to 22% too low (4)."}, "notes": ["The force constants are from frozen waves at 8 distinct wavevectors, on a superlattice that is at least 24 Å across.", "The LO–TO splitting is from Born charges and ε∞ found by perturbation theory with PBEsol+U, on the crystal as relaxed in PBEsol+U, with a U of 4.38 eV on Mo, so the longitudinal modes and the highest frequency are less sure than the rest.", "The sums over the modes are given whether or not the crystal survives to each temperature, and leave out anharmonicity, thermal expansion and the spins' part.", "An instability between the calculated wavevectors could be missed, as could a weak one to a uniform strain.", "The Debye temperature is that of a Debye spectrum with the same mean frequency, and can lie far from the usual one, which rests on the sound waves.", "The dispersion's lines are in the reciprocal axes of the conventional cell, and run from Γ up to the wave that doubles the primitive cell. At ζ = 0 the longitudinal modes have their shift for that direction.", "The remaining notes are on the crystal's structure and ground state.", "The gap in r²SCAN+U may be too narrow, but a U on Mo or W can also open a gap in a crystal that is really a metal.", "r²SCAN+U can choose the wrong magnetic order, or give one to a crystal that really has none."], "caution": "The crystal's structure or ground state is in some doubt; see the notes after the results.", "structure": {"cell": {"a": 8.618}, "sites": [["Rb", "8c", 0.25, 0.25, 0.25], ["Na", "4a", 0, 0, 0], ["Mo", "4b", 0.5, 0.5, 0.5], ["F", "24e", 0.2607, 0, 0]], "relaxed_in": "r²SCAN+U (U = 2.7 eV on Mo)", "starting_structure": "a measured one from the Crystallography Open Database"}, "values": {"has_imaginary_modes": false, "highest_frequency_cm-1": 537, "optical_frequencies_at_gamma_cm-1": [53, 53, 53, 81, 81, 81, 91, 91, 91, 170, 170, 170, 189, 189, 189, 211, 211, 211, 250, 250, 250, 448, 448, 473, 473, 473, 536], "frequencies_at_zone_boundary_cm-1": {"X": [58, 67, 67, 67, 75, 75, 86, 86, 103, 114, 114, 114, 154, 154, 174, 174, 177, 191, 201, 201, 213, 257, 257, 281, 448, 475, 475, 488, 489, 528], "L": [62, 62, 73, 73, 80, 82, 83, 92, 92, 100, 100, 123, 159, 170, 170, 183, 183, 186, 219, 219, 227, 227, 247, 254, 460, 460, 461, 461, 534, 536]}, "dispersion_cm-1": {"(ζ, 0, 0)": {"ζ = 0": [0, 0, 0, 53, 53, 53, 81, 81, 81, 91, 91, 117, 170, 170, 170, 189, 189, 189, 211, 211, 242, 249, 249, 254, 448, 448, 473, 473, 534, 536], "ζ = 1/2": [42, 42, 55, 74, 74, 80, 80, 85, 85, 90, 90, 132, 163, 163, 174, 183, 183, 201, 206, 206, 214, 254, 254, 260, 448, 460, 474, 474, 523, 534], "ζ = 1": [58, 67, 67, 67, 75, 75, 86, 86, 103, 114, 114, 114, 154, 154, 174, 174, 177, 191, 201, 201, 213, 257, 257, 281, 448, 475, 475, 488, 489, 528]}, "(ζ, ζ, 0)": {"ζ = 0": [0, 0, 0, 53, 53, 53, 81, 81, 81, 91, 91, 117, 170, 170, 170, 189, 189, 189, 211, 211, 242, 249, 249, 254, 448, 448, 473, 473, 534, 536], "ζ = 1/2": [56, 61, 72, 74, 82, 84, 84, 87, 90, 90, 101, 119, 161, 167, 177, 183, 186, 187, 202, 214, 225, 229, 256, 263, 455, 460, 461, 478, 526, 533], "ζ = 1": [58, 67, 67, 67, 75, 75, 86, 86, 103, 114, 114, 114, 154, 154, 174, 174, 177, 191, 201, 201, 213, 257, 257, 281, 448, 475, 475, 488, 489, 528]}, "(ζ, ζ, ζ)": {"ζ = 0": [0, 0, 0, 53, 53, 53, 81, 81, 81, 91, 91, 117, 170, 170, 170, 189, 189, 189, 211, 211, 242, 249, 249, 254, 448, 448, 473, 473, 534, 536], "ζ = 1/4": [41, 41, 64, 68, 72, 72, 79, 80, 80, 96, 96, 115, 165, 170, 170, 187, 187, 191, 213, 213, 240, 240, 245, 253, 452, 452, 469, 469, 534, 537], "ζ = 1/2": [62, 62, 73, 73, 80, 82, 83, 92, 92, 100, 100, 123, 159, 170, 170, 183, 183, 186, 219, 219, 227, 227, 247, 254, 460, 460, 461, 461, 534, 536]}}, "density_of_states": {"bin_width_cm-1": 40, "percent_of_modes": [1, 17, 22, 3, 19, 11, 8, 0, 0, 0, 0, 13, 2, 5]}, "mean_frequency_cm-1": 212, "mean_frequency_by_element_cm-1": {"Rb": 78, "Na": 228, "Mo": 236, "F": 250}, "debye_temperature_of_the_mean_frequency_K": 406, "widest_gap_cm-1": 167, "branch_groups": [{"branches": 12, "range_cm-1": [0, 132], "kinetic_energy_percent": {"Rb": 50, "F": 38, "Mo": 11}}, {"branches": 12, "range_cm-1": [154, 281], "kinetic_energy_percent": {"F": 69, "Na": 23}}, {"branches": 6, "range_cm-1": [448, 537], "kinetic_energy_percent": {"F": 86, "Mo": 14}}], "zero_point_energy_meV_per_atom": 39.4, "vibrational_free_energy_meV_per_atom": {"50 K": 39, "100 K": 35, "200 K": 16, "298 K": -12, "600 K": -140, "1000 K": -368}, "vibrational_entropy_J_per_K_mol_atoms": {"50 K": 4.0, "100 K": 11.5, "200 K": 23.5, "298 K": 31.9, "600 K": 48.3, "1000 K": 60.8}, "isochoric_heat_capacity_J_per_K_mol_atoms": {"50 K": 7.5, "100 K": 14.2, "200 K": 20.0, "298 K": 22.3, "600 K": 24.2, "1000 K": 24.7}, "isochoric_specific_heat_at_298_K_J_per_g_K": 0.551, "mean_on_site_force_constant_N_per_m": {"Rb": 34, "Na": 74, "Mo": 466, "F": 98}, "rms_displacement_along_one_axis_at_298_K_Å": {"Rb": 0.13, "Na": 0.101, "Mo": 0.084, "F": 0.146}, "rms_displacement_along_one_axis_at_0_K_Å": {"Rb": 0.052, "Na": 0.059, "Mo": 0.036, "F": 0.074}}, "ground_state": {"method": "r²SCAN+U", "program": "dft", "energy_above_hull_meV_per_atom": 0, "magnetic_order": "ferromagnetic", "kind_of_order_is_decided_in_this_method": false}, "notes_on_the_results": {"notes": ["The optical frequencies at Γ are without the shift of the longitudinal modes, which takes none above the highest.", "The zone's boundary is listed only where a wave doubles the cell. The softest mode there has 100% of its kinetic energy on F, and moves the atoms mostly across the wavevector. F moves furthest.", "The forces are those of its calculated ferromagnetic order at 0 K.", "The remaining notes are on the crystal's structure and ground state.", "The magnetic order is undecided, since the lowest states are too close to rank with confidence.", "The gap depends on the order: in r²SCAN+U and on the same k-points, another state, with opposed spins and no net moment, has a gap that is 0.12 eV wider."]}, "run_times": {"this_property": ["r²SCAN+U single point, 5 runs (10 atoms, 4×4×4 k-mesh, spin-polarised): 10 to 23 s each on 4 vCPUs (AMD EPYC), summing to 97 s.", "r²SCAN+U single point, 33 runs (spin-polarised): from 13 s (20 atoms, 32 k-points) to 33 s (40 atoms, 16 k-points) on 16 vCPUs (AMD EPYC), summing to 13 min.", "PBEsol+U single point, 2 runs (10 atoms, spin-polarised): 6 s (4×4×4 k-mesh) and 8 s (6×6×6 k-mesh) on 4 vCPUs (AMD EPYC).", "PBEsol+U relaxation (10 atoms, 4×4×4 k-mesh, spin-polarised, 5 steps): 8 s on 4 vCPUs (AMD EPYC).", "PBEsol+U single point with band energies, 3 runs (10 atoms, 6×6×6 k-mesh, spin-polarised): from 9 s (bands at 12 k-points) to 11 s (bands at 15 k-points) on 4 vCPUs (AMD EPYC), summing to 31 s.", "PBEsol+U DFPT permittivity and Born charges with their ground state (10 atoms, 4×4×4 k-mesh, further k-points of its own for the field's response, spin-polarised): 24 s on 4 vCPUs (AMD EPYC).", "phonopy, phonon spectrum and thermal properties from given force constants (10 atoms): 3 s on 4 vCPUs (Intel Xeon).", "phonopy, phonon density of states from given force constants (10 atoms): 5 s on 4 vCPUs (Intel Xeon).", "phonopy, phonon dispersion from given force constants (10 atoms): 2 s on 4 vCPUs (Intel Xeon).", "Together these used 3.8 vCPU-hours."]}}